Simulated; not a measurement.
{"formula": "Ba3In3Sn8", "space_group": "Immm", "property": "Mössbauer parameters", "of": {"nucleus": "119Sn"}, "method": {"name": "r²SCAN", "program": "dft", "known_error": "In our tests its isomer shifts missed 27 measured ones by 0.12 mm/s on average, and its splittings were typically a quarter off, and too large for tin(II)."}, "notes": ["The parameters are for atoms at rest. Velocities are for the γ ray of 23.87 keV. The splitting has the sign of eQVzz, for the excited level's tabulated quadrupole moment Q of −132 mb (Stone, IAEA, INDC(NDS)-0833, 2021). A site's number counts its element's sites in the structure's order.", "The isomer shift is against CaSnO₃ or SnO₂, from the density at the nucleus by a straight line that is fitted to the measured shifts of 27 sites. How well it ranks similar crystals hasn't been tested.", "Spin–orbit coupling is left out, which can move the gradients at and beside In and Sn. In our tests it moved some heavy elements' by next to nothing, and Bi's in Bi₂Se₃ by over half.", "The remaining notes are on the crystal's structure and ground state.", "r²SCAN puts grey tin, the reference for Sn, about 0.1 eV per atom too far below white tin, the metal (against the real difference in Mehl et al., arXiv:2010.07168). So a metal's formation energy can be about 0.1 eV too high for each Sn atom, as our fit to measured intermetallics also finds, with a wide scatter. That changes its energy above the hull only where elemental Sn is a competing phase."], "structure": {"cell": {"a": 5.196, "b": 11.633, "c": 14.73}, "sites": [["Ba", "2a", 0, 0, 0], ["Ba", "4i", 0, 0, 0.3061], ["In", "2d", 0.5, 0, 0.5], ["In", "4h", 0, 0.1868, 0.5], ["Sn", "8l", 0, 0.2773, 0.1489], ["Sn", "8l", 0, 0.3612, 0.3467]], "relaxed_in": "r²SCAN", "starting_structure": "a calculated one from the Alexandria database"}, "values": {"sites": {"Sn1": {"isomer_shift_mm_per_s": 2.6, "quadrupole_splitting_mm_per_s": 0.68, "Vzz_1e21_V_per_m2": -8.24, "asymmetry": 0.02, "Vzz_axis": "at 58° to its shortest bond (to Sn)"}, "Sn2": {"isomer_shift_mm_per_s": 2.48, "quadrupole_splitting_mm_per_s": -0.44, "Vzz_1e21_V_per_m2": 4.85, "asymmetry": 0.77, "Vzz_axis": "towards a neighbouring Sn"}}, "mean_isomer_shift_mm_per_s": 2.54}, "ground_state": {"method": "r²SCAN", "program": "dft", "energy_above_hull_meV_per_atom": 91, "magnetic_order": "none"}, "notes_on_the_results": {"notes": ["By Löwdin's projections, Sn1's valence shell holds 1.54 s and 2.47 p electrons, of which the p orbital along the axis of Vzz holds 0.91 electrons, and the two across it 0.78 each on average; Sn2's valence shell holds 1.49 s and 2.60 p electrons, of which the p orbital along the axis of Vzz holds 0.83 electrons, and the two across it 0.88 each on average. These counts move charge from anions to cations, so they compare only between sites with like neighbours, and to about 0.03 electron. In our tests an imbalance of under 0.2 electron followed the gradient poorly. In a few test crystals an s electron was worth about +3.6 mm/s of shift, and a p electron −0.4."]}, "run_times": {"this_property": ["r²SCAN single point with electric field gradients, 2 runs (14 atoms): 11 s (288 k-points) and 17 s (432 k-points) on 16 vCPUs (AMD EPYC).", "r²SCAN single point (14 atoms, 288 k-points): 23 s on 16 vCPUs (AMD EPYC).", "Together these used 14 vCPU-minutes."]}}